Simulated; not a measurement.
{"step": "SiHCl3* → SiHCl2* + Cl*", "face": "tetragonal WSi₂(112)", "about": "Part of a network of reactions for the thermal atomic layer deposition of WSi2 on itself. The slab was cut from the crystal at rev-vdW-DF2's lattice (a = 3.226, c = 7.858 Å), and is 8.4 Å thick, with its lowest 57% of atoms held and Si outermost. In rev-vdW-DF2 it had the lowest surface energy of 19 endings of 9 low-index faces that aren't polar, each in its smallest cell, at chemical potentials midway between those of the film's equilibria with its two neighbouring solids. In rev-vdW-DF2's tests of this slab with Cl, CO and an adatom, a finer k-mesh than the energies' moved an energy of adsorption by up to 0.005 eV (0.3%), a wider cell (where the site was the same) by 0.04 eV (2.4%), and more held layers by 0.09 eV (5.5%), where the percentages are of those energies' mean size. Its outer atoms shift off their symmetric places, in patterns that lie within 0.02 eV a cell of one another. The film is taken to be this form of the crystal, though it may grow in another, or be amorphous.", "method": "Plane-wave PAW DFT in our DFT code. rev-vdW-DF2 made the structures and vibrations, from starts that learned potentials proposed, and r²SCAN+rVV10, optB88-vdW and RPBE are single points on those structures. optB88-vdW is close kin to rev-vdW-DF2, so their agreement shows little, and RPBE has no dispersion, so it binds large fragments too weakly. A star marks what is adsorbed. Each fragment is alone in its cell on a clean face, where a film that grows is crowded and rough. Energies are electronic, with no zero-point energy unless they say so. The slab is W24Si60, with its lowest 48 atoms held, in a cell of 1.24 nm² by 27.5 Å, with a dipole correction. Its k-mesh is 2×2 shifted for structures and 3×3 for energies, which are extrapolated from a Gaussian smearing of 0.2 eV. Each energy had a search for lower electronic states. rev-vdW-DF2's also tested for a magnet, and the other methods have spin only where it found one. Wavenumbers are with the slab held still, so by the reduced mass the stretch of a bond to one of its atoms is too low, by up to about half where that atom is much the lighter. Reactants and products are each at their lowest found, and apart, from runs that aren't among those timed here. For a metal complex that any cycle doses, a whole silane, H2, O2, O3 and N2O, that is only among the forms in which it lands from the gas. Free molecules and solids were relaxed in rev-vdW-DF2 too, in cells and meshes of their own, and each method has one cutoff for them and the slab. Atoms count as bonded within 1.22 times the sum of their covalent radii plus 0.1 Å, and hollows of different stacking aren't told apart.", "search": "The learned potential PET-MAD began 18 scans and 40 guesses with the bonds half made, and refined the lowest, which it also tried at 24 other places. Another learned potential climbed from 32 copies of the lowest tops. DFT tried 3 of the lowest paths, and a lower one may exist. Moves between sites and conformers are taken to be faster than the step. One calculator jumped between all these structures, which is the likely cause of any warning on its trajectory's energy.", "known_errors": ["Against 15 barriers of small molecules on Ru, Rh, Ir and NiAl, derived from measurements (three are those of functionals that match molecular beams, one of them RPBE), the mean absolute error was 0.41 eV (46% of the mean size) in rev-vdW-DF2, 0.50 (55%) in r²SCAN+rVV10, 0.35 (39%) in optB88-vdW and 0.16 (18%) in RPBE. On average rev-vdW-DF2 put the 7 from the gas 0.56 eV (77%) too low, the 5 splittings on the surface 0.29 eV (31%) too low and the 3 recombinations 0.28 eV (22%) too high. In rev-vdW-DF2, 29 differences between them of over 0.2 eV (0.87 on average) were 58% off, and 86% had the right sign. So rev-vdW-DF2 missed our pass mark (0.2 eV and 25%, with differences under 50% off and 85% right in sign). RPBE met it. Trends between faces are barely tested. No measured case had a halogen, a precursor or a large ligand, or was on Mo or a silicide.", "A random 162 steps were searched again on PET-MAD alone, about three times as hard and from another seed. In rev-vdW-DF2 its top was over 0.1 eV lower (about 14% of a typical barrier) in 24, and that much higher in 11. Only 10 of the lower ones were converged saddles that lead to the products, and those were at most 0.5 eV lower.", "As a test of the program alone, VASP made r²SCAN+rVV10 single points on the same structures for 1099 steps of smaller fragments without spin. Its barriers differed from our DFT code's by a mean 0.004 eV (0.6% of their mean size), and by at most 0.03."], "outcome": "The top is a saddle that was converged on DFT's forces, with a negative curvature along its mode. DFT relaxations from its two sides gave the structures before and after it. Those could stop at 0.05 eV/Å, so either may be a shelf and no true minimum.", "top_above_the_reactants_eV": {"rev-vdW-DF2": 0.53, "r²SCAN+rVV10": 0.63, "optB88-vdW": 0.56, "RPBE": 0.67, "range": "0.14 eV, 23% of their mean size (0.10 eV without RPBE)"}, "top_above_the_free_molecule_eV": {"rev-vdW-DF2": 0.13, "r²SCAN+rVV10": 0.21, "optB88-vdW": 0.06, "RPBE": 0.89, "range": "0.83 eV, 257% of their mean size (0.15 eV without RPBE)", "signs": "agree"}, "reaction_energy_eV": {"rev-vdW-DF2": -1.37, "r²SCAN+rVV10": -1.5, "optB88-vdW": -1.35, "RPBE": -1.32, "range": "0.18 eV, 13% of their mean size (0.15 eV without RPBE)", "signs": "agree"}, "rates": {"about": "By transition-state theory, at kT/h over the highest in free energy of the top and the two sides, with no tunnelling, diffusion or count of equivalent paths. Where two fragments meet, a constant is per site, and is to be multiplied by both coverages. The adsorbate's atoms vibrate harmonically on a rigid slab, with imaginary modes and those under 50 cm⁻¹ raised to that, which understates the entropy of what is loosely bound.", "°C": [200, 300, 400], "forward": {"rev-vdW-DF2_zero_point_change_to_the_top_eV": -0.03, "rev-vdW-DF2_prefactor_over_the_top_at_300_°C_per_s": "6.4e+11", "log10_rate_constant_per_s": {"rev-vdW-DF2": [6.5, 7.4, 8.1], "r²SCAN+rVV10": [5.4, 6.6, 7.4], "optB88-vdW": [6.1, 7.1, 7.9], "RPBE": [5.0, 6.2, 7.1], "range": [1.5, 1.2, 1.0], "range_without_RPBE": [1.1, 0.8, 0.7]}}, "backward": {"rev-vdW-DF2_zero_point_change_to_the_top_eV": -0.01, "rev-vdW-DF2_prefactor_over_the_top_at_300_°C_per_s": "1.5e+12", "log10_rate_constant_per_s": {"rev-vdW-DF2": [-7.9, -4.4, -2.0], "r²SCAN+rVV10": [-10.4, -6.5, -3.7], "optB88-vdW": [-8.1, -4.6, -2.1], "RPBE": [-8.9, -5.2, -2.6], "range": [2.5, 2.1, 1.7], "range_without_RPBE": [2.5, 2.1, 1.7]}}, "from_the_gas": {"about": "Of an ideal gas that is trapped at every collision, and then either leaves or takes this step, on 15 sites a nm².", "collisions_per_site_and_s_at_10_Pa": [6900.0, 6300.0, 5800.0], "log10_chance_per_collision": {"rev-vdW-DF2": [-5.8, -5.4, -5.1], "r²SCAN+rVV10": [-6.7, -6.1, -5.7], "optB88-vdW": [-5.0, -4.8, -4.5], "RPBE": [-13.9, -12.1, -10.8], "range": [8.9, 7.3, 6.3], "range_without_RPBE": [1.7, 1.3, 1.2]}}}, "in_rev-vdW-DF2": {"apart": {"SiHCl3*": "no bond to the slab", "Cl*": "Cl to 1 Si", "SiHCl2*": "Si to 1 Si"}, "along_the_path": {"before": {"eV_against_the_top_on_the_structures_mesh": -0.52, "parting_Si2–Cl4_Å": 2.05, "bonded": "no bond to the slab"}, "top": {"eV_against_the_top_on_the_structures_mesh": 0.0, "parting_Si2–Cl4_Å": 2.2, "bonded": "Si to 1 Si"}, "after": {"eV_against_the_top_on_the_structures_mesh": -1.83, "parting_Si2–Cl4_Å": 4.63, "bonded": "Si to 1 Si; Cl to 1 Si"}}, "at_the_top": {"bonds_to_the_slab_Å": {"Si2–Si(s)": [2.56]}, "own_bonds_Å": {"Cl1–Si2": 2.17, "Si2–H3": 1.49, "Si2–Cl4": 2.2, "Si2–Cl5": 2.11}, "bader_charge_e": -0.36, "bader_charges_e": {"Cl1": -0.71, "Si2": 2.38, "H3": -0.62, "Cl4": -0.69, "Cl5": -0.72}, "work_function_eV": {"clean": 4.63, "with_it": 5.68}, "largest_move_of_a_slab_atom_Å": 0.13, "wavenumbers_cm-1": "58i 19 23 29 82 101 174 210 232 319 398 460 669 807 2111", "structure_Å": "Cl1 0.00 0.00 2.57; Si2 1.69 -1.36 2.67; H3 2.99 -0.64 2.50; Cl4 2.01 -3.53 2.45; Cl5 1.60 -1.52 4.77; Si(s) 1.36 -1.42 0.13"}}, "notes": ["SiHCl3* is taken as it lands from the gas, with no full bond from its Si to the slab. A form with one may be much lower, and may be the one in which it lands on another face.", "In RPBE the reactant lies above the free molecule at this structure, so that method's rates here mean little."], "run_times": ["a search for a fragment's poses with the learned potential PET-MAD (89 atoms): 519 s on 16 vCPUs (AMD EPYC).", "a search for a step's saddles with the learned potential PET-MAD (89 atoms): 695 s on 16 vCPUs (AMD EPYC).", "rev-vdW-DF2 search for a saddle and its ends in our DFT code, with the learned potential PET-MAD choosing the steps, 2 runs (89 atoms): 497 to 945 s each on 16 vCPUs (AMD EPYC).", "rev-vdW-DF2 relaxation of a slab in our DFT code (84 atoms): 26 s on 16 vCPUs (AMD EPYC).", "rev-vdW-DF2 single point on a slab in our DFT code, with a search for lower electronic states, 3 runs (84 to 89 atoms): 15 to 298 s each on 16 vCPUs (AMD EPYC).", "r²SCAN+rVV10 single point on a slab in our DFT code, with a search for lower electronic states, 2 runs (84 to 89 atoms): 90 to 162 s each on 16 vCPUs (AMD EPYC).", "optB88-vdW single point on a slab in our DFT code, with a search for lower electronic states, 2 runs (84 to 89 atoms): 30 to 59 s each on 16 vCPUs (AMD EPYC).", "RPBE single point on a slab in our DFT code, with a search for lower electronic states, 2 runs (84 to 89 atoms): 39 to 42 s each on 16 vCPUs (AMD EPYC, Intel Xeon).", "searches for saddles and their ends with a learned potential, and not DFT (89 atoms): 35 s on one shared H100.", "rev-vdW-DF2 force constants of an adsorbate by finite differences in our DFT code (89 atoms): 514 s on 16 vCPUs (AMD EPYC)."]}